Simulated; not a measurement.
{"formula": "Sc5Mg2Pt2Ag", "space_group": "P4/mbm", "property": "orbital make-up of the electronic states", "method": {"name": "r²SCAN, with Löwdin's projections of the states", "program": "our DFT code", "known_error": "In our tests on 61 crystals, our DFT code and VASP agreed within 0.05 eV on a centre and 1 point on a share nine times in ten, but another choice of orbitals often changes a share by 10 to 60% of itself, and typically moves a centre by 0.1 eV, or by 0.3 for an early metal's d and 0.7 for a metal's p."}, "notes": ["Our DFT code projects the states on free atoms' orbitals, made orthogonal by Löwdin's method, and our own script averages over energy, so counts and shares are approximate.", "A shell's centre is the mean energy of the middle 80% of its filled states, over all its element's atoms, and its marks are the means around their 10% and 90% points. Its count includes its share of the bonds, so a formally empty shell has one too.", "Energies are from the Fermi level, and states are counted down to −12 eV, or −17 for Sc 3d. A shell may have gaps between its marks, so its centre is a mean and needn't be a level. Weight in a distant band can pull a mark far out, and the centre too.", "Densities of states are of both spins, and are converged to about 5%, except beside narrow peaks and in dips. Those at the Fermi level are averaged over about 0.1 eV, so beside a steep edge they take in its tail.", "The rest of the states lies in shells that aren't named, such as most elements' outer s, or in no orbital, as between the atoms. Most metals' empty p shells aren't projected on, so their neighbours' counts and shares take in part of that weight.", "The d shell of Sc is wide enough to take in part of the neighbours' states, so its weight in the filled states and at the Fermi level can be too high.", "These states are calculated without spin–orbit coupling, which would split Pt 5d."], "structure": {"cell": {"a": 11.203, "c": 3.456}, "sites": [["Sc", "2c", 0, 0.5, 0.5], ["Sc", "8j", 0.0709, 0.1999, 0.5], ["Mg", "4g", 0.1741, 0.6741, 0], ["Pt", "4g", 0.3676, 0.8676, 0], ["Ag", "2a", 0, 0, 0]], "relaxed_in": "r²SCAN", "starting_structure": "a calculated one from the Alexandria database"}, "values": {"filled_shells": {"Sc 3d": {"electrons_per_atom": 1.9, "centre_eV": -1.86, "lower_mark_eV": -4.6, "upper_mark_eV": -0.2}, "Pt 5d": {"electrons_per_atom": 9.0, "centre_eV": -4.05, "lower_mark_eV": -4.7, "upper_mark_eV": -3.2}, "Ag 4d": {"electrons_per_atom": 9.7, "centre_eV": -5.52, "lower_mark_eV": -5.8, "upper_mark_eV": -5.1}}, "states_at_the_fermi_level_per_eV_per_atom": 0.59, "mean_states_per_eV_per_atom_in_ranges_from_the_fermi_level": {"−1.5 to 0 eV": 0.58, "−0.3 to 0 eV": 0.63, "0 to 0.3 eV": 0.77, "0 to 1.5 eV": 0.85}, "shares_at_the_fermi_level_percent": {"Sc 3d": 64, "Pt 5d": 2, "Ag 4d": 1, "the rest": 33}, "states_at_the_fermi_level_per_eV_per_atom_of_its_element": {"Sc 3d": 0.76, "Pt 5d": 0.068, "Ag 4d": 0.041}}, "ground_state": {"method": "r²SCAN", "program": "our DFT code", "energy_above_hull_meV_per_atom": 54, "magnetic_order": "none"}, "notes_on_the_results": {"notes": ["Within 1.5 eV of the Fermi level the density of states, per eV and atom and averaged over about 0.1 eV, is highest (1.18) at the upper end of that range. Within 1.5 eV of the Fermi level it is lowest (0.32) at the lower end of that range."]}, "run_times": {"this_property": ["Our DFT code, r²SCAN single point with density of states (20 atoms, 160 k-points, 684-point k-mesh for the density of states): 1.8 min on 16 vCPUs (Intel Xeon)."]}}